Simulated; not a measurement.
{"formula": "Pd6Au5Te", "space_group": "Immm", "property": "plasma frequency and Fermi velocity", "method": {"name": "r²SCAN", "program": "The DFT code and BoltzTraP2 26.3.1", "known_error": "In our tests on 28 metals, its plasma frequencies missed the measured ones by 13% in the median and were mostly too high, most of all in the magnets Fe and FeSn, at 1.7 and 2.6 times the measured."}, "notes": ["BoltzTraP2 interpolated the bands from 1272 irreducible k-points. The sums over the Fermi surface are at 300 K, without spin–orbit coupling. The plasma frequency is Drude's, unscreened. All electrons are taken to have one mean free path λ, which isn't calculated. Correlations that make electrons heavier are left out."], "structure": {"cell": {"a": 4.338, "b": 7.218, "c": 12.78}, "sites": [["Pd", "4g", 0, 0.2742, 0], ["Pd", "8l", 0, 0.2346, 0.3411], ["Au", "2b", 0, 0.5, 0.5], ["Au", "4i", 0, 0, 0.1587], ["Au", "4j", 0.5, 0, 0.3097], ["Te", "2c", 0.5, 0.5, 0]], "relaxed_in": "r²SCAN", "starting_structure": "a calculated one from the Alexandria database"}, "values": {"plasma_frequency_eV": 4.15, "rms_fermi_velocity_1e5_m_per_s": 5.91, "resistivity_times_mean_free_path_1e-16_ohm_m2": 17.8, "lowest_plasma_frequency_eV": 3.86, "highest_plasma_frequency_eV": 4.51, "resistivity_times_mean_free_path_along_best_axis_1e-16_ohm_m2": 16.4, "resistivity_times_mean_free_path_along_worst_axis_1e-16_ohm_m2": 20.3}, "ground_state": {"method": "r²SCAN", "program": "dft", "energy_above_hull_meV_per_atom": 14, "magnetic_order": "none"}, "notes_on_the_results": {"notes": ["The plasma frequency is 4.51 eV along b, 4.05 along a and 3.86 along c, with a root mean square of 4.15. On their own k-mesh, these sums have 0.32 states per eV and atom at the Fermi level.", "The resistivity times λ is 16.4 × 10⁻¹⁶ Ω m² along b, 17.1 along a and 20.3 along c, with a harmonic mean of 17.8."]}, "run_times": {"this_property": ["r²SCAN single point with band energies, 8 runs (12 atoms, 243 k-points): from 15 s (bands at 77 k-points) to 44 s (bands at 320 k-points) on 16 vCPUs (Intel Xeon), summing to 4.1 min.", "BoltzTraP2, band interpolation and Boltzmann transport, 4 runs (12 atoms, 6 bands): from 6 s (77 irreducible k-points) to 13 s (1,272 irreducible k-points) on 4 vCPUs (AMD EPYC), summing to 35 s.", "Together these used 67 vCPU-minutes."]}}